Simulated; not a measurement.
{"formula": "InGa2N3", "space_group": "Cmc2_1", "property": "point defect", "of": {"defect": "Si on Ga's site"}, "method": {"name": "r²SCAN supercell at one k-point, searched from several starting structures in PBEsol, corrected for its size, and set against HSE06's band edges", "program": "VASP 6.6.1, with our DFT code for the band edges and the permittivity, and pydefect 0.10.1 for the correction", "known_error": "Twenty donors' levels were 0.15 eV from measured ones on average, but the seven deeper than 0.1 eV were 0.4 off and the worst 1.4; formation energies were 0.5 eV off for Schottky and Frenkel pairs, nearly all in halides, and a like calculation of neutral oxygen vacancies was 0.8 eV off."}, "notes": ["Charges from +1 to −1 were calculated, in a supercell of 72 atoms whose images lie 9.9 Å apart. There, at one mean-value k-point, away from Γ, VASP relaxed ten defect structures with PBEsol, and then, with r²SCAN, the best at each charge that the defect held. A relaxation stops, often at its first step in the second functional, once it is predicted to gain under 4 meV more in the first or 8 meV in the second, and that gain is counted. One that runs out of steps may have up to 50 meV left. The size correction (after Kumagai and Oba) uses a static permittivity of 10.6 to 12.0 by axis.", "Only the nearest neighbours are listed, so longer bonds may be left out.", "The remaining notes are on the crystal's structure and ground state.", "The gap in r²SCAN is typically 20 to 30% too narrow, by our tests."], "caution": "Some of these results are doubtful; see the notes after them.", "values": {"host_band_gap_eV": 2.16, "stable_charges": [1, 0], "further_charges_may_be_stable": true, "transition_levels": [{"charges": "+1/0", "above_valence_band_eV": 2.15, "below_conduction_band_eV": 0.02, "kind": "shallow donor"}], "formation_energy_with_fermi_level_at_valence_band_top_eV": {"+1": -1.81, "0": 0.34}, "formation_energy_with_fermi_level_in_mid_gap_eV": -0.73, "growth_for_these_energies": {"chemical_potentials_from_elements_at_0_K_eV": {"Si": -2.73, "Ga": -1.11}, "in_equilibrium_with": ["the phases into which the crystal would decompose, in its place", "elemental In", "solid GaN from the Materials Project", "solid InN from the Materials Project", "solid Si₃N₄ from the Materials Project"]}}, "structure": {"cell": {"a": 9.919, "b": 5.72, "c": 5.335}, "sites": [["In", "4a", 0, 0.1751, 0], ["Ga", "8b", 0.1705, 0.3366, 0.4968], ["N", "4a", 0, 0.1926, 0.5935], ["N", "8b", 0.1804, 0.3467, 0.1304]], "relaxed_in": "r²SCAN", "starting_structure": "a calculated one from the Materials Project"}, "ground_state": {"method": "r²SCAN", "program": "our DFT code", "energy_above_hull_meV_per_atom": 12, "magnetic_order": "none"}, "notes_on_the_results": {"notes": ["Aligned by the mean electrostatic potential, HSE06's valence-band top lies 0.53 eV below r²SCAN's, and its conduction-band bottom 0.23 eV above r²SCAN's, whose gap is 1.40 eV with the supercell's settings. Unless it is said below, a deep level stays put while those edges move, so its depth changes by that edge's shift.", "The level (+1/0) is shallow: no deeper state of its electron was found by a search that began in PBEsol, and a hydrogen-like model with a calculated band mass of 0.15 free-electron masses binds it by roughly 0.016 eV.", "At a charge of +1, it has 4 N at 1.78 Å, where Ga had 4 N at 1.95 Å.", "By these energies the crystal can't form from N₂ at 1000 K and 1 bar (−1.03 eV for N), so, of the growths that its competing phases allow, the one that needs the least of that gas is taken, whether or not it is the best. These energies put the crystal 12 meV per atom above its competing phases of other formulas, which is within the functional's error, so it is taken as level with them, which narrows the chemical potentials' range or fixes them.", "At a charge of −1 the extra electrons spread widely from each of the search's usual starting structures that settled in PBEsol, whose conduction band lies too low. So four distorted starting structures were relaxed again at a k-point where that band lies 0.89 eV higher. None gave a settled structure with those electrons localised in the gap. A DX centre isn't ruled out.", "With the Fermi level less than 1.81 eV above the valence-band top its energy is below zero, so it would form until it had pushed the Fermi level back."]}, "run_times": {"this_property": ["Our DFT code, r²SCAN single point (12 atoms, 72 k-points): 5 s on 4 vCPUs (Intel Xeon 6975P-C).", "Our DFT code, HSE06 single point (12 atoms, 90 k-points): 46 s on 16 vCPUs (AMD EPYC).", "Our DFT code, r²SCAN single point with band energies (12 atoms, 150 k-points, bands at 4 k-points): 10 s on 4 vCPUs (AMD EPYC 9R45).", "Our DFT code, r²SCAN DFPT Γ-point phonons, permittivity and Born charges with their ground state (12 atoms, 144 k-points, 576-point k-mesh for the density and further k-points of its own for the field's response): 6.2 min on 4 vCPUs (AMD EPYC).", "pydefect, finite-size charge corrections, 9 runs: 1 to 4 s each on 4 vCPUs (AMD EPYC), summing to 25 s.", "Its runs, timed or not, include those on the perfect crystal, and any on an element, but not those behind its hull of competing phases."]}}